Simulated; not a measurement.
{"formula": "Ag5Mn2F12", "space_group": "C2/m", "property": "relaxed structure and formation energy", "method": {"name": "r²SCAN+U (U = 1.7 eV on Mn)", "program": "dft", "known_error": "On oxides and halides with a U in our tests, it missed measured formation enthalpies by 0.03 eV per atom and volumes by 1% on average. Its competing phases and elements may have used any of our builds. Put on one zero, their energies agreed within 0.13 meV per atom in nine of ten, but about one magnetic run in fifty ended in another state."}, "notes": ["The hull is built from a list of measured and predicted phases of these elements, in the same method. Most of those were relaxed by a learned potential and then loosely by DFT, which in a few left the potential's cell as it was.", "The energies of the metals with a U, and of O₂, F₂ and Cl₂, each have a shift that is fitted to measured formation enthalpies.", "In our tests on fluorides of Cr and Co, the method favoured the metal's higher valence by about 0.2 eV per metal atom, which bears on the energy above the hull.", "A label such as Ag1 counts that element's sites, in the structure's order.", "The formation energy is relative to fcc Ag, Mn's fitted energy and F₂'s fitted energy.", "Our list of phases has no other structure of this formula, so none was compared.", "r²SCAN+U can choose the wrong magnetic order, or give one to a crystal that really has none."], "caution": "Some of these results are doubtful; see the notes after them.", "structure": {"cell": {"a": 12.522, "b": 6.222, "c": 7.481, "beta": 109.2}, "sites": [["Ag", "2a", 0, 0, 0], ["Ag", "4i", 0.2925, 0, 0.0989], ["Ag", "4i", 0.304, 0, 0.6961], ["Mn", "4h", 0, 0.2495, 0.5], ["F", "4i", 0.009, 0, 0.6738], ["F", "4i", 0.4935, 0, 0.322], ["F", "8j", 0.1342, 0.2315, 0.0634], ["F", "8j", 0.1531, 0.2584, 0.5679]], "relaxed_in": "r²SCAN+U (U = 1.7 eV on Mn)", "before_relaxation": {"source": "a calculated one from the Alexandria database", "space_group": "C2/m", "cell": {"a": 12.802, "b": 6.314, "c": 7.698, "beta": 109.69}, "sites": [["Ag", "2a", 0, 0, 0], ["Ag", "4i", 0.2916, 0, 0.0904], ["Ag", "4i", 0.3046, 0, 0.6928], ["Mn", "4h", 0, 0.2486, 0.5], ["F", "4i", 0.0104, 0, 0.6737], ["F", "4i", 0.4916, 0, 0.3237], ["F", "8j", 0.1367, 0.2336, 0.0661], ["F", "8j", 0.1533, 0.2568, 0.5653]]}}, "values": {"formation_energy_eV_per_atom": -1.871, "energy_above_hull_meV_per_atom": 50, "band_gap_eV": 0.41, "gap_is_direct": false, "least_direct_gap_eV": 0.73, "density_g_per_cm3": 5.29, "volume_Å3_per_atom": 14.49, "magnetic_order": "ferrimagnetic", "kind_of_order_is_decided_in_this_method": false, "net_moment_μB_per_formula_unit": 7.0, "dimensions_of_bonding": 3, "is_polar": false, "nearest_neighbours_Å": {"Mn–F": 1.82, "Ag–F": 2.14}, "neighbours": {"Ag1": "6 F (4 at 2.14 and 2 at 2.48 Å) [AgF₆ octahedron, uneven bonds, angles 84 to 96°]", "Ag2": "7 F at 2.39 to 2.80 Å and 1 Ag at 3.06 Å", "Ag3": "7 F at 2.39 to 2.67 Å and 1 Ag at 3.06 Å", "Mn": "6 F (2 at 1.82, 2 at 2.00 and 2 at 2.03 Å) [MnF₆ octahedron, uneven bonds, angles 78 to 101°]", "F1": "2 Mn at 2.00 Å (102° apart) and 1 Ag at 2.48 Å", "F2": "2 Mn at 2.03 Å (100° apart) and 2 Ag at 2.52 and 2.58 Å", "F3": "4 Ag (1 at 2.14, 2 at 2.39 and 1 at 2.42 Å)", "F4": "1 Mn at 1.82 Å and 3 Ag (1 at 2.43, 1 at 2.67 and 1 at 2.80 Å)"}, "shortest_distances_of_other_pairs_Å": {"Mn–Mn": 3.1, "Ag–Mn": 3.6}, "lowest_mixture_of_other_formulas": [{"formula": "Ag2MnF6", "space_group": "P4_2/mnm", "share_of_atoms": 0.474, "formation_energy_eV_per_atom": -2.002, "structure_is_from": "OQMD"}, {"formula": "Ag2MnF5", "space_group": "C2/c", "share_of_atoms": 0.421, "formation_energy_eV_per_atom": -2.017, "structure_is_from": "OQMD"}, {"formula": "AgF", "space_group": "P6_3/mmc", "share_of_atoms": 0.105, "formation_energy_eV_per_atom": -1.169, "structure_is_from": "our own calculations"}], "energy_above_that_mixture_meV_per_atom": 50}, "notes_on_the_results": {"notes": ["DFT reaches this structure both by itself and after a learned potential has taken the relaxation's first steps. No distortion of lower symmetry was looked for, except any that an order of spins or orbitals brings, so the crystal may be unstable against one.", "Through its 6 F, Ag1 shares edges with 2 Ag, and corners with 8 Ag (Ag–F–Ag 132 to 139°) and 4 Mn. Through its 7 F, Ag2 shares edges with 7 Ag and 2 Mn, and corners with 3 Ag. Through its 7 F, Ag3 shares edges with 6 Ag and 2 Mn, and corners with 3 Ag and 2 Mn. Through its 6 F, Mn shares edges with 4 Ag and 2 Mn, and corners with 4 Ag.", "The AgF in the mixture lies 20 meV per atom below a measured form, which is in space group Fm-3m (COD 9008598).", "The magnetic order is undecided, since the lowest states are too close to rank with confidence.", "The gap depends on the order: in r²SCAN+U and on the same k-points, another state, with opposed spins and no net moment, has a gap that is 0.05 eV wider.", "Occupations of the d shells' natural orbitals, out of 1 for each spin, with U = 1.7 eV on Mn: Mn, majority 0.99 × 4, 0.39 and minority 0.21, 0.12, 0.08 × 2, 0.04.", "The electrons with a U may settle in several states, and this is the lowest that a search found in this cell.", "The band gap runs from the top of the valence bands at the zone-boundary point k = (1, 0, −0.5) in the minority spin to the bottom of the conduction bands at a point near k = (0.11, 0.45, 0.21) in the other. The least direct gap within one spin lies at a point near k = (0.02, 0.48, 0.49). Here k is in the reciprocal axes of the conventional cell.", "The crystal has moments on Ag, which has no U, and in our tests on such compounds the gap in r²SCAN+U was typically a third of HSE06's."]}, "run_times": {"relaxation_and_ground_state": ["The learned potential PET-OMat, first guess at the structure, which DFT may not use (19 atoms): 11 s on 4 vCPUs (Intel Xeon).", "r²SCAN+U single point, 6 runs (19 atoms, spin-polarised): from 11 s (3×3×3 k-mesh, light settings) to 23 s (36 k-points) on 4 vCPUs (AMD EPYC), summing to 1.8 min.", "r²SCAN+U single point, 25 runs (spin-polarised): from 8 s (19 atoms, 72 k-points, light settings) to 59 s (38 atoms, 50 k-points, light settings) on 16 vCPUs (AMD EPYC), summing to 10 min.", "r²SCAN+U search for the lowest filling of the orbitals, 3 runs (19 atoms, spin-polarised, light settings): from 20 s to 41 s (both of those: 12 k-points) on 4 vCPUs (AMD EPYC), summing to 82 s.", "r²SCAN+U relaxation, 3 runs (19 atoms, spin-polarised): from 14 s (72 k-points, 2 steps) to 42 s (72 k-points, 10 steps) on 16 vCPUs (AMD EPYC), summing to 73 s.", "r²SCAN+U single point with band energies, 3 runs (19 atoms, 144 k-points, spin-polarised): from 19 s (bands at 25 k-points) to 42 s (bands at 157 k-points) on 16 vCPUs (AMD EPYC), summing to 89 s.", "Together these used 3.7 vCPU-hours."]}}